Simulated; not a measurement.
{"formula": "C17H12Br2N4O2S", "space_group": "P-1", "property": "relaxed structure and formation energy", "method": {"name": "r²SCAN+rVV10", "program": "dft", "known_error": "On molecular and organic crystals with hydrogen in our tests, none with a Hubbard U, it put 14 formation energies 0.1 eV per atom below their measured enthalpies, and made volumes 5% too small, on average. Its competing phases and elements may have used any of our builds. Put on one zero, their energies agreed within 0.13 meV per atom in nine of ten, but about one magnetic run in fifty ended in another state."}, "notes": ["The hull is built from a list of measured and predicted phases of these elements, in the same method. Most of those were relaxed by a learned potential and then loosely by DFT, which in a few left the potential's cell as it was.", "The formation energy leaves out zero-point energy, which matters with so much hydrogen.", "The cohesive energy is relative to free atoms, and not to free molecules.", "An organic compound can lie far above the hull and still keep, since its bonds change only over high barriers.", "The groups are judged by their atoms' distances, and leave out bonds to metals.", "A label such as C1 counts that element's sites, in the structure's order.", "The formation energy is relative to graphite, H₂ molecules, O₂ molecules, N₂ molecules, orthorhombic S₈ and solid Br₂.", "Our list of phases has no other structure of this formula, so none was compared.", "In a crystal of molecules, the gap in r²SCAN+rVV10 was typically 35 to 45% narrower than by G₀W₀ in our tests."], "structure": {"cell": {"a": 7.655, "b": 7.831, "c": 14.579, "alpha": 95.79, "beta": 93.96, "gamma": 99.45}, "sites": [["C", "2i", 0.0157, 0.2945, 0.4127], ["C", "2i", 0.0386, 0.1157, 0.762], ["C", "2i", 0.0358, 0.6105, 0.6567], ["C", "2i", 0.0613, 0.9866, 0.8194], ["C", "2i", 0.0736, 0.0735, 0.1202], ["C", "2i", 0.0882, 0.4466, 0.2832], ["C", "2i", 0.1683, 0.1716, 0.7046], ["C", "2i", 0.1858, 0.2551, 0.4234], ["C", "2i", 0.183, 0.4841, 0.9343], ["C", "2i", 0.2147, 0.911, 0.8167], ["C", "2i", 0.26, 0.4086, 0.292], ["C", "2i", 0.2705, 0.3433, 0.9648], ["C", "2i", 0.3079, 0.3129, 0.3625], ["C", "2i", 0.3188, 0.0939, 0.7035], ["C", "2i", 0.331, 0.1203, 0.0327], ["C", "2i", 0.3424, 0.9625, 0.7579], ["C", "2i", 0.3939, 0.4672, 0.2276], ["H", "2i", 0.0506, 0.5188, 0.2278], ["H", "2i", 0.0819, 0.8278, 0.2393], ["H", "2i", 0.0406, 0.4392, 0.9179], ["H", "2i", 0.1508, 0.2717, 0.6605], ["H", "2i", 0.1705, 0.5847, 0.665], ["H", "2i", 0.2001, 0.5946, 0.9882], ["H", "2i", 0.2222, 0.1802, 0.4779], ["H", "2i", 0.2333, 0.8107, 0.8605], ["H", "2i", 0.244, 0.5274, 0.8734], ["H", "2i", 0.4421, 0.2852, 0.3699], ["H", "2i", 0.4396, 0.6111, 0.1281], ["H", "2i", 0.4573, 0.8991, 0.7542], ["O", "2i", 0.3389, 0.5681, 0.1679], ["O", "2i", 0.4592, 0.5754, 0.7704], ["N", "2i", 0.064, 0.2053, 0.0731], ["N", "2i", 0.2091, 0.2288, 0.0244], ["N", "2i", 0.4227, 0.3036, 0.9401], ["N", "2i", 0.4632, 0.1637, 0.9825], ["S", "2i", 0.2592, 0.9681, 0.1053], ["Br", "2i", 0.1518, 0.7859, 0.5045], ["Br", "2i", 0.4961, 0.1663, 0.6244]], "relaxed_in": "r²SCAN+rVV10", "before_relaxation": {"source": "a measured one from the Crystallography Open Database", "space_group": "P-1", "cell": {"a": 7.759, "b": 8.063, "c": 14.908, "alpha": 94.09, "beta": 92.96, "gamma": 99.33}, "sites": [["C", "2i", 0.0075, 0.2985, 0.4114], ["C", "2i", 0.0365, 0.1033, 0.7628], ["C", "2i", 0.0382, 0.6051, 0.6543], ["C", "2i", 0.0567, 0.9805, 0.8205], ["C", "2i", 0.0778, 0.0791, 0.1189], ["C", "2i", 0.0852, 0.4514, 0.286], ["C", "2i", 0.1622, 0.1563, 0.7054], ["C", "2i", 0.1704, 0.2558, 0.4192], ["C", "2i", 0.1926, 0.482, 0.9342], ["C", "2i", 0.2088, 0.9096, 0.8184], ["C", "2i", 0.2498, 0.41, 0.2924], ["C", "2i", 0.2777, 0.3419, 0.9638], ["C", "2i", 0.2908, 0.312, 0.3603], ["C", "2i", 0.3124, 0.0858, 0.7056], ["C", "2i", 0.3311, 0.1218, 0.0301], ["C", "2i", 0.3355, 0.9618, 0.7602], ["C", "2i", 0.3841, 0.4665, 0.2281], ["H", "2i", 0.056, 0.5181, 0.241], ["H", "2i", 0.0648, 0.8489, 0.2371], ["H", "2i", 0.0728, 0.4397, 0.9145], ["H", "2i", 0.1465, 0.239, 0.6667], ["H", "2i", 0.15, 0.5776, 0.659], ["H", "2i", 0.197, 0.5661, 0.9836], ["H", "2i", 0.1989, 0.1892, 0.4643], ["H", "2i", 0.2251, 0.8262, 0.8565], ["H", "2i", 0.2529, 0.5311, 0.8854], ["H", "2i", 0.4023, 0.2841, 0.3658], ["H", "2i", 0.4124, 0.5992, 0.1388], ["H", "2i", 0.4359, 0.9128, 0.7583], ["O", "2i", 0.3345, 0.572, 0.1726], ["O", "2i", 0.4757, 0.5796, 0.7726], ["N", "2i", 0.0694, 0.2074, 0.0723], ["N", "2i", 0.215, 0.2296, 0.0228], ["N", "2i", 0.4261, 0.3018, 0.9381], ["N", "2i", 0.4623, 0.1613, 0.9805], ["S", "2i", 0.2576, 0.9734, 0.1032], ["Br", "2i", 0.1587, 0.7786, 0.5057], ["Br", "2i", 0.4869, 0.1578, 0.6266]]}}, "values": {"formation_energy_eV_per_atom": -0.051, "energy_above_hull_meV_per_atom": 321, "cohesive_energy_eV_per_atom": 5.05, "band_gap_eV": 2.98, "gap_is_direct": false, "least_direct_gap_eV": 3.01, "density_g_per_cm3": 1.93, "volume_Å3_per_atom": 11.24, "magnetic_order": "none", "covalent_groups_of_non_metals_per_formula_unit": {"C7H5BrO2": 1, "C10H7BrN4S": 1}, "dimensions_of_bonding": 0, "is_polar": false, "nearest_neighbours_Å": {"H–O": 1.03, "C–H": 1.08, "C–O": 1.22, "C–N": 1.31, "N–N": 1.36, "C–C": 1.38, "C–S": 1.72, "C–Br": 1.89}, "neighbours": {"C1 and C14": "2 C at 1.39 Å (122° apart) and 1 Br at 1.89 to 1.90 Å", "C2, C3, C6, C7, C8, C10, C13 and C16": "1 H at 1.08 to 1.09 Å and 2 C at 1.38 to 1.40 Å (C–C–C 118 to 121°)", "C4 and C11": "3 C at 1.40 to 1.49 Å", "C5": "1 N at 1.31 Å, 1 C at 1.45 Å (N–C–C 122°) and 1 S at 1.77 Å", "C9": "3 H at 1.09 Å and 1 C at 1.47 Å", "C12": "2 N at 1.32 and 1.36 Å and 1 C at 1.47 Å", "C15": "2 N at 1.31 and 1.37 Å (111° apart) and 1 S at 1.72 Å", "C17": "2 O at 1.22 and 1.32 Å (124° apart) and 1 C at 1.49 Å", "H1, H2, H3, H4, H5, H6, H7, H8, H9, H10 and H12": "1 C at 1.08 to 1.09 Å", "H11": "1 O at 1.03 Å, facing 1 N at 1.61 Å (O–H···N 171°)", "O1": "1 H at 1.03 Å and 1 C at 1.32 Å", "O2": "1 C at 1.22 Å", "N1, N3 and N4": "1 C at 1.31 to 1.32 Å and 1 N at 1.36 to 1.38 Å (C–N–N 105 to 111°)", "N2": "1 N at 1.36 Å and 2 C at 1.36 and 1.37 Å", "S": "2 C at 1.72 and 1.77 Å (88° apart)", "Br1 and Br2": "1 C at 1.89 to 1.90 Å"}, "lowest_mixture_of_other_formulas": [{"formula": "C", "share_of_atoms": 0.447}, {"formula": "NH4Br", "space_group": "P-43m", "share_of_atoms": 0.316, "formation_energy_eV_per_atom": -0.6, "structure_is_from": "the Materials Project"}, {"formula": "(NH4)2SO4", "space_group": "Pna2_1", "share_of_atoms": 0.197, "formation_energy_eV_per_atom": -0.92, "structure_is_from": "the Materials Project"}, {"formula": "N2", "space_group": "P4_2/mnm", "share_of_atoms": 0.026, "formation_energy_eV_per_atom": -0.047, "structure_is_from": "the Materials Project"}, {"formula": "S", "share_of_atoms": 0.013}], "energy_above_that_mixture_meV_per_atom": 321}, "measured": ["Measured at an unlisted temperature: a = 7.759 Å, b = 8.063 Å, c = 14.908 Å, α = 94.09°, β = 92.96° and γ = 99.33° (Kapoor et al., Acta Crystallographica E, 2012; COD 2234097). The relaxed volume is 6.7% smaller. In the measured cell, the relaxed fractional coordinates put every atom but H within 0.14 Å of its measured place, and every H within 0.31 Å. A measured place of H is often rough, above all where it was found with X-rays, which hardly see H and put it too near the atom that it is bonded to."], "notes_on_the_results": {"notes": ["DFT reaches this structure both by itself and after a learned potential has taken the relaxation's first steps. No distortion of lower symmetry was looked for, except any that an order of spins or orbitals brings, so the crystal may be unstable against one.", "Its volume ends 7% smaller than in the measured structure from which it began. The calculation leaves out thermal and zero-point expansion.", "The strongest bonds, judged by their lengths, form separate C₁₀H₇N₄SBr and C₇H₅O₂Br groups, and the shortest contact between those is H–N at 1.61 Å. Between atoms other than H it is O–N at 2.63 Å.", "No moments survive from a start with parallel spins.", "The band gap is indirect, from the zone-boundary point k = (0, 0.5, 0) to a point near k = (−0.54, 0.29, 0.42). The least direct gap lies at the zone-boundary point k = (0.5, 0, −0.5). Here k is in the reciprocal axes of the conventional cell."]}, "run_times": {"relaxation_and_ground_state": ["The learned potential PET-MAD, first guess at the structure, which DFT may not use (76 atoms): 68 s on 4 vCPUs (AMD EPYC).", "r²SCAN+rVV10 single point, 2 runs (76 atoms, 12 k-points, spin-polarised): 16 to 29 s each on 16 vCPUs (Intel Xeon).", "r²SCAN+rVV10 relaxation, 5 runs (76 atoms): from 14 s (12 k-points, 2 steps) to 46 s (12 k-points, 14 steps) on 16 vCPUs (Intel Xeon), summing to 2.2 min.", "r²SCAN+rVV10 single point with band energies, 2 runs (76 atoms, 12 k-points): 29 s (bands at 38 k-points) and 34 s (bands at 30 k-points) on 16 vCPUs (Intel Xeon).", "Together these used 69 vCPU-minutes."]}}